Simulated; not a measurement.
{"film": "amorphous In–Zn oxide (In:Zn = 1:2)", "defect": "one added O", "series": "Added O atoms in amorphous In–Zn oxide (In:Zn = 1:2), from site to site", "method": "Plane-wave PAW DFT in our DFT code, at the one k-point (¼, ¼, ¼) and at the film's own fixed lattice. r²SCAN found the structures, with the middle of a smooth cutoff at 330 eV in the searches and then at 540 eV. HSE06, DD-PBE0 and HISS are single points at those structures, at 510 eV. DD-PBE0 has 1/ε∞ = 0.249 of exact exchange, by the film's calculated ε∞, and HISS is a double range-separated hybrid. An even number of electrons was relaxed without spin, and then tested for a lower magnetic state in r²SCAN, but in the hybrids only at a peroxide's saddles with a narrow gap. \"HSE06, relaxed\" is no single point, but has each structure converged again in HSE06. At each charge DFT relaxed starting structures about the site. Where a first round of those gave a form of the wanted sort, with an even number of electrons, a learned potential proposed more. The lowest form of that sort was taken, which needn't be the lowest in the cell. Where hops were searched, it then settled, step by step, into any lower minimum that it reaches with its charge kept, either over less than 0.2 eV or, if that minimum is no hop away, by a way no higher than its lowest hop. The film wasn't annealed about it. At −2 the added O is an oxide ion like the rest, and is taken to be the one that is left over when all O are matched to the perfect film's sites by the least movement. At 0 two O are bonded, as a peroxide. The first starts lay within about 3.5 Å of the chosen O, and were followed wherever they relaxed to. The charge −1, which has one hole within 4.2 Å of the added O, was searched from their forms. A single hole counts as trapped if two atoms have at least 0.45 of its spin in r²SCAN, by Hirshfeld's moments. r²SCAN tends to spread a hole, and to distort the film too little about it. It may find none where a hybrid would, and the hybrids' single points may bind one too weakly. That, or a missed form, would make the correlation energy U too low. So a hole was also relaxed in HSE06 directly, with the metals pushed back from one O near the defect, and the spin set there. It began from r²SCAN's lowest minimum, or from the form with no hole, and r²SCAN's starts may include its result. In \"HSE06, relaxed\", levels and comparisons between sites take the lower of the two forms, unless that hole went over 4.2 Å away. Where it's over 0.1 eV the lower, those comparisons leave out the other methods' values that involve this charge, as a film's means always do. They leave out those values in every method where HSE06's hole didn't stay at the defect, and r²SCAN's lies over 0.2 eV above one that spread or went elsewhere. A formation energy has the Fermi level at the same method's conduction edge, counts O from ½O₂ at rest, and has Kumagai and Oba's correction for a charge's images. A level (q/q′) is the Fermi level at which those charges' lowest forms tie. Unless they say otherwise, levels are counted from the same method's conduction edge in the perfect cell, with its atoms at rest, so a positive one is in the band. The valence edge is that cell's highest filled level, and a level under it means that the holes would rather be in the band. Two charges' forms may lie at different places, and what is calculated from both then includes the energy of that move. The edges are from a 2×2×2 mesh through Γ. Electrons that spread over more than a quarter of the atoms are the band's, and give no value. Atoms' charges and spins, lengths and harmonic wavenumbers are r²SCAN's, the last with all but the defect's own atoms held. A free energy adds the ideal gases, those atoms' modes and an O₂'s spin states, less the chosen O's three modes for each O of the film that those atoms include or replace, and no other change in the film's vibrations or edges. To see whether the glass itself had relaxed, each of r²SCAN's forms was undone and relaxed, which can miss a gain. A form one hop away wasn't, and may include one. It's the end of a hop that was recorded, and others may end lower. In, Ga and Zn count as bonded to O, F or N within 2.65, 2.35 and 2.5 Å, and to Cl within 0.35 more. Two anions are bonded within 2.1 Å, or 2.3 with Cl. A metal's count of O leaves out an added O₂. Its bond to O is broken or made if it passes that length by 0.15 Å on both sides. Coordinates are in Å from the middle of the defect's anions, or from the O that has most of a lone hole, as are a form's distances to the chosen site and to other forms. The film's change leaves out any atom that is added or taken out, with its bonds.", "film's_making": "The film is modelled by 7 cubic, periodic and stoichiometric cells of 156 atoms, with no surface and no hydrogen of their own. A learned potential cooled each from a melt, at 10 K/ps from 1,900 to 700 K, at no pressure. 1 more of this film's cells was dropped for beginning to crystallise. r²SCAN relaxed the cells to zero pressure, though a cube keeps a shear stress of about 1 GPa, and aged them: it put a vacancy (neutral, and +2) or a proton at each O, or a hydride beside each metal atom, relaxed, undid that and relaxed again, and kept any form that was over 0.04 eV lower with no O–O or metal–metal bond. A wider search can still find lower ones. A sputtered or ALD film isn't made so, and its structure may differ.", "known_errors": "At 30 sites of ten such defects in three compositions, r²SCAN's search was repeated with up to twice the starts and other random shakes. Of their 55 forms, 51 kept their energy within 0.05 eV. The other four differed by 0.3 to 0.5 eV (20 to 35% of r²SCAN's mean gap), two each way, so a search can miss a lower form. In cells four times as large, relaxed again in r²SCAN at the lower cutoff and with no new search, 55 formation energies moved by 0.13 eV, and 39 levels by 0.12 (root mean squares; both about 9% of that gap). Those of charged added O, of two holes and of two trapped electrons moved by up to 0.5. At the same structures, 16 r²SCAN levels differed in VASP by 0.04 eV, and 47 formation energies by 0.08 (root mean squares; 3 and 6% of that gap). From each method's conduction edge, 27 two-electron levels of added O, and of N, F or Cl in an O's place, lay on average 0.60 eV higher in r²SCAN than in the RPA with G₀W₀'s edge, and 0.42 higher in HSE06 (20 and 14% of G₀W₀'s gap). DD-PBE0's and HISS's differed from the RPA's by 2 and 4% of it (root mean squares).", "lab_check": "No energy or level of this defect in an amorphous film was compared with a measurement, so those and their trends with composition are unchecked. We found no sound measured energy of a peroxide of In, Ga or Zn. In crystals, the enthalpies of making Li₂O₂, SrO₂ and BaO₂ from their metals' oxides and O₂ were compared with measured ones, at 298 K and with r²SCAN's harmonic modes. HSE06's were too high by 0.29 eV for each added O (a root mean square; 49% of their size), which misses our bar of 0.2 eV, DD-PBE0's by 49%, HISS's by 41% and r²SCAN's by 27%. HSE06's changes between metals were off by 17% of the measured changes, within our bar of 50%. HSE06's gap of amorphous InGaZnO₄ is 21% under measured ones, and DD-PBE0's and HISS's are 8 to 9% over.", "cell": {"atoms": "In24 Zn48 O84", "side_Å": 12.46, "film's_density_g/cm³": 6.17}, "site": "cell 1, site 98, an O that was chosen at random, apart from its cell's others, though its defect then led to a lower form of the cell", "cell's_gap_eV": {"r²SCAN": 1.03, "HSE06": 2.14, "DD-PBE0": 2.82, "HISS": 3.04, "HSE06, relaxed": 2.19}, "calculated_static_permittivity_in_the_correction": 14.1, "charges": [{"charge": "0", "starting_structures": "48", "it_is": "a peroxide ion", "bonds": ["O–O at 1.500 Å"], "its_anions": [{"atom": "O", "its_metals_(and_how_many_O_each_has)": "Zn at 2.00 Å (4 O), Zn at 2.07 Å (4 O), In at 2.24 Å (5 O)", "Bader_charge_e": -0.76}, {"atom": "O", "its_metals_(and_how_many_O_each_has)": "In at 2.19 Å (6 O), In at 2.51 Å (5 O)", "Bader_charge_e": -0.68}], "from_the_chosen_site_Å": 2.57, "film's_change": {"furthest_move": "O by 0.39 Å", "bonds_broken": "1 In–O"}, "atoms_within_3.5_Å_xyz": "O 0.51 -0.37 -0.41; O -0.51 0.37 0.41; Zn 0.59 -2.04 0.80; Zn 0.10 0.17 -2.30; In -0.10 2.49 0.05; In 2.51 0.14 0.45; O 1.41 -0.69 2.06; Zn -2.08 -1.55 -0.95; O -1.26 -2.49 0.64; O -0.02 2.05 -2.03; In -0.09 0.65 2.86; O 2.05 2.15 0.16; O -1.73 -0.33 -2.45; O 0.26 2.57 2.19; O -2.22 2.69 -0.26", "its_own_atoms'_wavenumbers_cm⁻¹": [839, 523, 400, 352, 273, 213], "formation_energy_eV": {"r²SCAN": 0.43, "HSE06": 0.6, "DD-PBE0": 0.6, "HISS": 0.48, "HSE06, relaxed": 0.59}, "to_add_for_a_free_energy_eV": {"against": "0.2 bar of O₂"}}, {"charge": "−1", "starting_structures": "9, of which 8 spread the hole over many atoms", "its_anions": [{"atom": "O", "its_metals_(and_how_many_O_each_has)": "In at 2.14 Å (6 O), In at 2.22 Å (5 O)", "Bader_charge_e": -0.93, "spin": 0.61}], "atoms_with_at_least_0.1_of_the_hole's_spin": [{"atom": "O", "its_metals_(and_how_many_O_each_has)": "In at 2.14 Å (6 O), In at 2.22 Å (5 O)", "Bader_charge_e": -0.93, "spin": 0.61, "is_the_defect's_own_atom": true}, {"atom": "O", "its_metals_(and_how_many_O_each_has)": "Zn at 1.89 Å (4 O), Zn at 1.95 Å (4 O), In at 2.12 Å (5 O)", "Bader_charge_e": -1.12, "spin": 0.32, "from_the_first_Å": 2.34, "is_the_defect's_own_atom": false}], "from_the_chosen_site_Å": 2.76, "film's_change": {"furthest_move": "O by 0.85 Å", "move_over_0.5_Å": "1 O", "bonds_broken": "2 In–O"}, "atoms_within_3.5_Å_xyz": "O 0.00 0.00 0.00; In 0.64 1.96 -0.57; In 0.65 0.17 2.11; O 1.57 -1.09 -1.35; Zn -1.22 -1.87 -1.56; Zn 1.36 -2.42 0.06; O 2.20 -1.14 1.36; O 1.06 2.15 1.58; O -1.47 2.29 -0.95; O -0.50 -2.92 0.01; O -1.07 -0.74 2.77; Zn 0.92 -0.28 -2.93; O 0.77 1.61 -2.67; In 3.27 -0.34 -0.32; O 2.82 1.69 -0.51; O -0.95 -0.68 -3.11; O -3.00 -0.77 -1.23; In -3.18 1.19 -0.36", "formation_energy_eV": {"r²SCAN": 0.4, "HSE06": 0.6, "DD-PBE0": 0.29, "HISS": 0.08, "HSE06, relaxed": 0.56}, "of_which_the_images'_correction_in_r²SCAN_eV": 0.11, "the_hole_as_it_relaxed_in_HSE06_directly,_with_that_method's_lengths_and_spins": {"its_anions": [{"atom": "O", "its_metals_(and_how_many_O_each_has)": "Zn at 2.09 Å (4 O), In at 2.16 Å (6 O), In at 2.31 Å (6 O)", "spin": 0.62}], "atoms_with_at_least_0.1_of_the_hole's_spin": [{"atom": "O", "its_metals_(and_how_many_O_each_has)": "Zn at 2.09 Å (4 O), In at 2.16 Å (6 O), In at 2.31 Å (6 O)", "spin": 0.62, "is_the_defect's_own_atom": true}, {"atom": "O", "its_metals_(and_how_many_O_each_has)": "Zn at 1.90 Å (4 O), Zn at 1.90 Å (4 O), In at 2.10 Å (6 O)", "spin": 0.32, "from_the_first_Å": 2.42, "is_the_defect's_own_atom": false}], "from_the_chosen_site_Å": 2.7, "from_the_other_charges'_forms_Å": {"0": 1.1, "−2": 0.4}, "film's_change": {"furthest_move": "O by 0.91 Å", "move_over_0.5_Å": "1 O and 1 Zn", "bonds_broken": "1 In–O and 1 Zn–O"}, "formation_energy_eV": {"HSE06, relaxed": 0.62}, "notes": ["This is from a second start. From the first, which isn't counted, the hole went to an O 5.8 Å away, where it lies 0.32 eV lower."]}}, {"charge": "−2", "starting_structures": "39", "it_is": "an oxide ion", "its_anions": [{"atom": "O", "its_metals_(and_how_many_O_each_has)": "Zn at 2.03 Å (4 O), In at 2.15 Å (4 O), In at 2.18 Å (6 O), In at 2.29 Å (6 O)", "Bader_charge_e": -1.31}], "from_the_chosen_site_Å": 2.97, "film's_change": {"furthest_move": "O by 1.23 Å", "move_over_0.5_Å": "2 O, 1 In and 1 Zn", "bonds_broken": "3 In–O and 1 Zn–O", "bonds_made": "2 Zn–O"}, "atoms_within_3.5_Å_xyz": "O 0.00 0.00 0.00; Zn 0.93 -1.79 -0.22; In -2.06 0.48 -0.33; In 0.96 1.80 -0.76; In 0.86 0.17 2.11; O -1.24 2.20 -1.19; O 1.40 2.03 1.36; O 2.30 -1.19 1.12; O -0.81 -0.95 2.63; O 2.05 -1.57 -1.75; O -0.46 -3.08 -0.28; O -2.70 1.00 1.52; O -2.68 -1.12 -1.50; O 1.00 1.34 -2.83; Zn -1.12 -2.36 -2.03; Zn 1.21 -0.56 -3.10; O 3.10 1.31 -0.74", "its_own_atoms'_wavenumbers_cm⁻¹": [511, 438, 337], "formation_energy_eV": {"r²SCAN": -0.7, "HSE06": -0.89, "DD-PBE0": -1.5, "HISS": -1.95, "HSE06, relaxed": -0.95}, "of_which_the_images'_correction_in_r²SCAN_eV": 0.32, "to_add_for_a_free_energy_eV": {"against": "0.2 bar of O₂", "100 °C": 0.39}}], "between_the_charges'_forms_in_r²SCAN_Å": {"0 and −1": 1.1, "0 and −2": 1.5, "−1 and −2": 0.4}, "levels_from_the_conduction_edge_eV": {"(0/−2)": {"r²SCAN": -0.57, "HSE06": -0.75, "DD-PBE0": -1.05, "HISS": -1.22, "HSE06, relaxed": -0.77}, "(0/−1)": {"r²SCAN": -0.02, "HSE06": -0.01, "DD-PBE0": -0.31, "HISS": -0.4, "HSE06, relaxed": -0.03}, "(−1/−2)": {"r²SCAN": -1.11, "HSE06": -1.48, "DD-PBE0": -1.79, "HISS": -2.04, "HSE06, relaxed": -1.51}}, "those_levels_over_the_valence_edge_eV": {"(0/−2)": {"r²SCAN": 0.47, "HSE06": 1.4, "DD-PBE0": 1.77, "HISS": 1.82, "HSE06, relaxed": 1.42}, "(0/−1)": {"r²SCAN": 1.01, "HSE06": 2.13, "DD-PBE0": 2.51, "HISS": 2.64, "HSE06, relaxed": 2.16}, "(−1/−2)": {"r²SCAN": -0.07, "HSE06": 0.66, "DD-PBE0": 1.03, "HISS": 1.0, "HSE06, relaxed": 0.69}}, "correlation_energy_U,_the_second_electron's_level_less_the_first's_eV": {"r²SCAN": -1.08, "HSE06": -1.48, "DD-PBE0": -1.48, "HISS": -1.64, "HSE06, relaxed": -1.47}, "stablest_of_these_charges_at_the_conduction_edge,_before_any_hop": {"r²SCAN": "−2", "HSE06": "−2", "DD-PBE0": "−2", "HISS": "−2", "HSE06, relaxed": "−2"}, "those_methods_agree_on_it": true, "notes": ["Adding this defect and undoing it lowered the cell by 0.47 eV in r²SCAN, so the search began again from the lower cell, in which the chosen O may have moved, and all values are counted from that.", "At charge −1, r²SCAN's search also reached a form that is 0.35 eV lower, but isn't counted, as it spreads its hole over many atoms.", "In r²SCAN the level (−1/−2) is under the valence edge, so that charge's holes would rather be in the band."], "note_on_the_runs": "A run of rough relaxations has up to four, with the time of all and the steps of the longest.", "run_times": ["rough r²SCAN relaxations of a search, in our DFT code, 91 runs (156 to 157 atoms): 55 to 1,774 s each on 4 vCPUs (AMD EPYC, Intel Xeon).", "relaxations with a learned potential, and not DFT, 6 runs (157 atoms): 4 to 8 s each on one shared H100.", "r²SCAN relaxation and single point, in our DFT code, 5 runs (156 to 157 atoms): 213 to 687 s each on 8 vCPUs (AMD EPYC, Intel Xeon).", "single points in HSE06, DD-PBE0, HISS, with the search for lower states, in our DFT code, 4 runs (156 to 157 atoms): 38 to 110 s each on one H100.", "HSE06 relaxation and single point, in our DFT code, 6 runs (156 to 157 atoms): 22 to 58 s each on one H100.", "r²SCAN force constants by finite differences, in our DFT code, 3 runs (156 to 157 atoms): 165 to 422 s each on 8 vCPUs (AMD EPYC, Intel Xeon).", "the molecule O₂ in each method, in our DFT code (2 atoms): 65 s on one H200.", "rough r²SCAN relaxations of a search, in our DFT code (156 atoms): 11 s on one H200.", "single points in r²SCAN, HSE06, DD-PBE0, HISS, with the search for lower states, in our DFT code (156 atoms): 123 s on one H100.", "single points in HSE06, with the search for lower states, in our DFT code (156 atoms): 38 s on one H100.", "r²SCAN relaxation and single point, in our DFT code (156 atoms): 20 s on one H200."]}